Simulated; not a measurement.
{"formula": "HfTiO4", "space_group": "Cmmm", "property": "band gap under pressure", "method": {"name": "r²SCAN, from cells of slightly less and more volume with the shape and atoms relaxed, at 0 K", "program": "dft", "known_error": "In our tests of r²SCAN on nine mostly stiff crystals without moments, the gap's dE/d ln V was on average 1.0 eV from the measured one and its dE/dP 7 meV per GPa, though a soft crystal's error per GPa can be many times that."}, "notes": ["The slopes leave out spin–orbit coupling, which can change them.", "The remaining notes are on the crystal's structure and ground state.", "The gap in r²SCAN is typically 20 to 30% too narrow, by our tests."], "structure": {"cell": {"a": 6.633, "b": 6.692, "c": 3.101}, "sites": [["Hf", "2a", 0, 0, 0], ["Ti", "2c", 0.5, 0, 0.5], ["O", "4h", 0.205, 0, 0.5], ["O", "4i", 0, 0.3129, 0]], "relaxed_in": "r²SCAN", "starting_structure": "a calculated one from the Alexandria database"}, "values": {"gap_slope_with_pressure_meV_per_GPa": 12.8, "gap_slope_with_log_volume_eV": -2.92, "least_direct_gap_slope_with_log_volume_eV": -3.15, "hydrostatic_bulk_modulus_GPa": 229}, "measured": ["Measured on HfTiO4 (columbite-type (alpha-PbO2), disordered cations, Pbcn): bulk modulus 147 GPa (ceramic, 300 K, high-pressure x-ray diffraction)."], "ground_state": {"method": "r²SCAN", "program": "dft", "energy_above_hull_meV_per_atom": 61, "band_gap_eV": 2.54, "band_gap_with_spin_orbit_eV": 2.54, "magnetic_order": "none"}, "notes_on_the_results": {"notes": ["With 2% less and more volume (steps of 0.02 in ln V), and the shape and atoms relaxed, the pressure changes by +4.80 and −4.37 GPa, which is a bulk modulus of 229 GPa. Each 1% of volume changes a by 0.38%, b by 0.40% and c by 0.22%.", "The r²SCAN gap changes by +60 meV when squeezed and by −57 meV when stretched, so dE/d ln V is −2.92 eV and dE/dP is 12.8 meV per GPa.", "The least direct gap changes by +65 meV when squeezed and by −61 meV when stretched, so its dE/d ln V is −3.15 eV and its dE/dP is 13.8 meV per GPa.", "The remaining notes are on the crystal's structure and ground state.", "Another structure of this formula, one from the Materials Project in space group P1, lies 32 meV per atom below the crystal."]}, "run_times": {"this_property": ["r²SCAN relaxation in a fixed cell, 6 runs (6 atoms, 512 k-points): from 7 s (1 step) to 16 s (4 steps) on 4 vCPUs (AMD EPYC), summing to 71 s.", "r²SCAN single point with band energies, 3 runs (6 atoms, 128 k-points, bands at 68 k-points): 6 s each on 4 vCPUs (AMD EPYC), summing to 18 s.", "Together these used 5.9 vCPU-minutes."]}}